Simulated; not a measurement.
{"step": "SiH2OCH(CH2N(CH3)2)(CH3)* → SiHOCH(CH2N(CH3)2)(CH3)* + H*", "face": "Cu(111)", "about": "Part of a network of reactions for the thermal atomic layer deposition of Cu on itself. The slab was cut from the crystal at rev-vdW-DF2's lattice (a = 3.608 Å), and is 6.2 Å thick, with its lowest 50% of atoms held. In rev-vdW-DF2's tests of this slab with Cl, CO and an adatom, a finer k-mesh than the energies' moved an energy of adsorption by up to 0.02 eV (1.4%), a wider cell (where the site was the same) by 0.03 eV (2.2%), and more held layers by 0.04 eV (3.0%), where the percentages are of those energies' mean size.", "method": "Plane-wave PAW DFT in our DFT code. rev-vdW-DF2 made the structures and vibrations, from starts that learned potentials proposed, and r²SCAN+rVV10, optB88-vdW and RPBE are single points on those structures. optB88-vdW is close kin to rev-vdW-DF2, so their agreement shows little, and RPBE has no dispersion, so it binds large fragments too weakly. A star marks what is adsorbed. Each fragment is alone in its cell on a clean face, where a film that grows is crowded and rough. Energies are electronic, with no zero-point energy unless they say so. The slab is Cu64, with its lowest 32 atoms held, in a cell of 0.90 nm² by 25 Å, with a dipole correction. Its k-mesh is 2×2 shifted for structures and 4×4 shifted for energies, which are extrapolated from a Gaussian smearing of 0.2 eV. Each energy had a search for lower electronic states. rev-vdW-DF2's also tested for a magnet, and the other methods have spin only where it found one. Wavenumbers are with the slab held still, so by the reduced mass the stretch of a bond to one of its atoms is too low, by up to about half where that atom is much the lighter. Reactants and products are each at their lowest found, and apart, from runs that aren't among those timed here. Atoms count as bonded within 1.22 times the sum of their covalent radii plus 0.1 Å, and hollows of different stacking aren't told apart.", "search": "The learned potential PET-MAD began 18 scans and 40 guesses with the bonds half made, and refined the lowest, which it also tried at 24 other places. Another learned potential climbed from 32 copies of the lowest tops. DFT tried 4 of the lowest paths, and a lower one may exist. Moves between sites and conformers are taken to be faster than the step. One calculator jumped between all these structures, which is the likely cause of any warning on its trajectory's energy.", "known_errors": ["Against 15 barriers of small molecules on Ru, Rh, Ir and NiAl, derived from measurements (three are those of functionals that match molecular beams, one of them RPBE), the mean absolute error was 0.41 eV (46% of the mean size) in rev-vdW-DF2, 0.50 (55%) in r²SCAN+rVV10, 0.35 (39%) in optB88-vdW and 0.16 (18%) in RPBE. On average rev-vdW-DF2 put the 7 from the gas 0.56 eV (77%) too low, the 5 splittings on the surface 0.29 eV (31%) too low and the 3 recombinations 0.28 eV (22%) too high. In rev-vdW-DF2, 29 differences between them of over 0.2 eV (0.87 on average) were 58% off, and 86% had the right sign. So rev-vdW-DF2 missed our pass mark (0.2 eV and 25%, with differences under 50% off and 85% right in sign). RPBE met it. Trends between faces are barely tested. No measured case had a halogen, a precursor or a large ligand, or was on Mo or a silicide.", "A random 162 steps were searched again on PET-MAD alone, about three times as hard and from another seed. In rev-vdW-DF2 its top was over 0.1 eV lower (about 14% of a typical barrier) in 24, and that much higher in 11. Only 10 of the lower ones were converged saddles that lead to the products, and those were at most 0.5 eV lower.", "As a test of the program alone, VASP made r²SCAN+rVV10 single points on the same structures for 1099 steps of smaller fragments without spin. Its barriers differed from our DFT code's by a mean 0.004 eV (0.6% of their mean size), and by at most 0.03."], "outcome": "The top is a saddle that was converged on DFT's forces, with a negative curvature along its mode. DFT relaxations from its two sides gave the structures before and after it. Those could stop at 0.05 eV/Å, so either may be a shelf and no true minimum.", "top_above_the_reactants_eV": {"rev-vdW-DF2": 0.17, "r²SCAN+rVV10": 0.18, "optB88-vdW": 0.23, "RPBE": 0.17, "range": "0.06 eV, 32% of their mean size (0.06 eV without RPBE)"}, "reaction_energy_eV": {"rev-vdW-DF2": -0.06, "r²SCAN+rVV10": -0.1, "optB88-vdW": 0.0, "RPBE": -0.07, "range": "0.10 eV, of values near zero (0.10 eV without RPBE)", "signs": "too near zero to tell"}, "rates": {"about": "By transition-state theory, at kT/h over the highest in free energy of the top and the two sides, with no tunnelling, diffusion or count of equivalent paths. Where two fragments meet, a constant is per site, and is to be multiplied by both coverages. The adsorbate's atoms vibrate harmonically on a rigid slab, with imaginary modes and those under 50 cm⁻¹ raised to that, which understates the entropy of what is loosely bound.", "°C": [200, 300, 400], "forward": {"rev-vdW-DF2_zero_point_change_to_the_top_eV": -0.07, "rev-vdW-DF2_prefactor_over_the_top_at_300_°C_per_s": "1.1e+13", "log10_rate_constant_per_s": {"rev-vdW-DF2": [11.9, 12.2, 12.3], "r²SCAN+rVV10": [11.8, 12.1, 12.3], "optB88-vdW": [11.3, 11.6, 11.9], "RPBE": [12.0, 12.2, 12.4], "range": [0.7, 0.6, 0.5], "range_without_RPBE": [0.6, 0.6, 0.4]}}, "backward": {"rev-vdW-DF2_zero_point_change_to_the_top_eV": -0.04, "rev-vdW-DF2_prefactor_over_the_top_at_300_°C_per_s": "1.1e+13", "log10_rate_constant_per_s": {"rev-vdW-DF2": [10.9, 11.4, 11.6], "r²SCAN+rVV10": [10.5, 11.0, 11.3], "optB88-vdW": [10.9, 11.3, 11.6], "RPBE": [10.8, 11.3, 11.6], "range": [0.4, 0.4, 0.3], "range_without_RPBE": [0.4, 0.4, 0.3]}}}, "in_rev-vdW-DF2": {"apart": {"SiH2OCH(CH2N(CH3)2)(CH3)*": "Si to 2 Cu; H to 1 Cu", "SiHOCH(CH2N(CH3)2)(CH3)*": "Si to 3 Cu", "H*": "H to 3 Cu"}, "along_the_path": {"before": {"eV_against_the_top_on_the_structures_mesh": -0.09, "parting_Si20–H21_Å": 1.65, "bonded": "Si to 3 Cu; H to 1 Cu"}, "top": {"eV_against_the_top_on_the_structures_mesh": 0.0, "parting_Si20–H21_Å": 2.2, "bonded": "Si to 3 Cu; H to 2 Cu"}, "after": {"eV_against_the_top_on_the_structures_mesh": -0.11, "parting_Si20–H21_Å": 2.98, "bonded": "Si to 3 Cu; H to 3 Cu"}}, "at_the_top": {"bonds_to_the_slab_Å": {"Si20–Cu(s)": [2.31, 2.35, 2.71], "H21–Cu(s)": [1.64, 1.79]}, "own_bonds_Å": {"C1–C5": 1.52, "C5–C7": 1.52, "C7–N10": 1.48, "N10–C11": 1.48, "N10–C15": 1.48, "C5–O19": 1.43, "O19–Si20": 1.67, "Si20–H22": 1.5}, "bader_charge_e": 0.01, "bader_charges_e": {"C1": 0.02, "C5": 0.5, "C7": 0.31, "N10": -0.92, "C11": 0.29, "C15": 0.3, "O19": -1.33, "Si20": 1.66}, "work_function_eV": {"clean": 5.02, "with_it": 3.98}, "d_band_centre_of_the_bonded_atoms_when_clean_eV": -2.44, "largest_move_of_a_slab_atom_Å": 0.25, "wavenumbers_cm-1": "314i 48 53 72 89 93 141 164 176 200 213 240 257 282 310 328 342 422 443 491 523 549 632 701 786 824 877 907 958 991 1006 1044 1075 1093 1123 1145 1162 1218 1231 1266 1267 1311 1351 1362 1381 1399 1414 1419 1427 1433 1435 1438 1447 2089 2661 2851 2862 2872 2940 2956 2966 2972 2995 3014 3014 3083", "structure_Å": "C1 0.00 0.00 3.76; H2 0.93 -0.47 3.39; H3 -0.10 -0.20 4.83; H4 0.08 1.09 3.59; C5 -1.19 -0.57 2.99; H6 -1.04 -0.33 1.91; C7 -2.49 0.10 3.41; H8 -2.34 1.18 3.24; H9 -2.65 -0.05 4.50; N10 -3.72 -0.28 2.68; C11 -4.73 0.77 2.96; H12 -5.69 0.49 2.49; H13 -4.89 0.88 4.05; H14 -4.40 1.73 2.54; C15 -4.27 -1.55 3.19; H16 -3.55 -2.37 3.05; H17 -4.50 -1.47 4.27; H18 -5.19 -1.79 2.65; O19 -1.22 -1.98 3.16; Si20 -0.96 -3.10 1.94; H21 -2.95 -3.64 1.20; H22 -1.00 -4.34 2.78; Cu(s) -0.94 -4.93 -0.06; Cu(s) -2.28 -2.69 0.04; Cu(s) 0.31 -2.66 0.07; Cu(s) -3.54 -4.88 0.06"}}, "run_times": ["a search for a fragment's poses with the learned potential PET-MAD (86 atoms): 631 s on 16 vCPUs (AMD EPYC).", "a search for a step's saddles with the learned potential PET-MAD (86 atoms): 858 s on 16 vCPUs (Intel Xeon).", "rev-vdW-DF2 search for a saddle and its ends in our DFT code, with the learned potential PET-MAD choosing the steps, 2 runs (86 atoms): 315 to 858 s each on 16 vCPUs (AMD EPYC).", "rev-vdW-DF2 relaxation of a slab in our DFT code (64 atoms): 33 s on 16 vCPUs (AMD EPYC).", "rev-vdW-DF2 single point on a slab in our DFT code, with a search for lower electronic states, 3 runs (64 to 86 atoms): 22 to 1,520 s each on 16 vCPUs (AMD EPYC, Intel Xeon).", "r²SCAN+rVV10 single point on a slab in our DFT code, with a search for lower electronic states, 2 runs (64 to 86 atoms): 210 to 308 s each on 16 vCPUs (AMD EPYC).", "optB88-vdW single point on a slab in our DFT code, with a search for lower electronic states, 2 runs (64 to 86 atoms): 73 to 79 s each on 16 vCPUs (AMD EPYC, Intel Xeon).", "RPBE single point on a slab in our DFT code, with a search for lower electronic states, 2 runs (64 to 86 atoms): 50 to 55 s each on 16 vCPUs (AMD EPYC).", "searches for saddles and their ends with a learned potential, and not DFT (86 atoms): 11 s on one shared H100.", "rev-vdW-DF2 force constants of an adsorbate by finite differences in our DFT code, 4 runs (86 atoms): 537 to 699 s each on 16 vCPUs (AMD EPYC)."]}